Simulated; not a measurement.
{"formula": "Mg4CdS5", "space_group": "I-4m2", "property": "point defect", "of": {"defect": "S vacancy", "site": ["S", "4f", 0, 0.5, 0.054]}, "method": {"name": "HSE06 supercell at one k-point, with the atoms held where r²SCAN left them after a search in PBEsol, and corrected for its size", "program": "VASP 6.6.1, with our DFT code for the band gap and the permittivities, and pydefect 0.10.1 for the correction", "known_error": "Seven anion vacancies' levels were 0.5 eV from measured ones on average."}, "notes": ["The remaining notes are on the crystal's structure and ground state.", "The gap in r²SCAN is typically 20 to 30% too narrow, by our tests."], "caution": "Some of these results are doubtful; see the notes after them.", "values": {"host_band_gap_eV": 3.74, "stable_charges": [2, 0], "transition_levels": [{"charges": "+2/0", "above_valence_band_eV": 1.76, "below_conduction_band_eV": 1.97}]}, "structure": {"cell": {"a": 4.037, "c": 28.479}, "sites": [["Mg", "4e", 0, 0, 0.2009], ["Mg", "4e", 0, 0, 0.3974], ["Cd", "2a", 0, 0, 0], ["S", "2c", 0, 0.5, 0.25], ["S", "4f", 0, 0.5, 0.054], ["S", "4f", 0, 0.5, 0.6518]], "relaxed_in": "r²SCAN", "starting_structure": "a calculated one, made by putting other elements into a structure from the Materials Project or the Crystallography Open Database and relaxing it with the learned potential PET-OMat"}, "ground_state": {"method": "r²SCAN", "program": "our DFT code", "energy_above_hull_meV_per_atom": 27, "magnetic_order": "none"}, "notes_on_the_results": {"notes": ["Charges from +2 to −2 were calculated, in a supercell of 90 atoms whose images lie 12.1 Å apart. There, at one mean-value k-point, away from Γ, VASP relaxed 15 defect structures with PBEsol, and then, with r²SCAN, the best at each charge that the defect held. A relaxation stops, often at its first step in the second functional, once it is predicted to gain under 4 meV more in the first or 8 meV in the second, and that gain is counted. One that runs out of steps may have up to 50 meV left. The size correction (after Kumagai and Oba) uses a static permittivity of 6.7 to 6.8 by axis. Of three sites it is on the one that is lowest at a charge of +2, by 0.37 and 0.45 eV in PBEsol. Its other charges were started only there, and on another site its levels may differ.", "VASP then ran HSE06 on five of the defect's structures and on the perfect cell, with the atoms held. Those are the states that were stable in r²SCAN or might become so, and the hybrid hasn't tested any other charge. The valence-band top is the perfect cell's highest level, moved by r²SCAN's step from its k-point to the true top, and the gap of 3.7 eV is HSE06's by our DFT code.", "As the Fermi level rises through the gap, the defect's charge goes from +2 to 0. (+2/0) lies 1.76 eV above the valence-band top and 1.97 eV below the conduction-band bottom. It takes more than one electron at once (negative U), and there the charge +1 lies 0.31 eV higher. No negative state was found to be stable in the gap (though the crossing (0/−1) lies only 0.08 eV inside the conduction band).", "Counting from the valence-band top, the study from r²SCAN's energies, in the same gap, has (+2/0) at 1.63 eV; (0/−1) at 3.72 eV.", "At a charge of +2, its 2 nearest Mg (at first 2.45 Å away) move about 0.65 Å outwards, and its 2 nearest Cd (at first 2.54 Å away) move about 0.65 Å outwards. At a charge of 0, its 2 nearest Mg (at first 2.45 Å away) move by under 0.05 Å on average, and its 2 nearest Cd (at first 2.54 Å away) move about 0.6 Å inwards.", "HSE06 often makes so wide a gap too narrow, by a few tenths of an eV or, in the widest, by over 2 eV, so levels may lie further from one edge or both than is given, and one just inside the true gap may be missed.", "The remaining notes are on the crystal's structure and ground state.", "Another structure of this formula, one from Alexandria in space group P3m1, lies 6 meV per atom below the crystal."]}, "run_times": {"this_property": ["Our DFT code, r²SCAN single point (10 atoms, 49 k-points): 7 s on 4 vCPUs (AMD EPYC).", "Our DFT code, HSE06 single point (10 atoms, 25 k-points): 17 s on 16 vCPUs (AMD EPYC).", "Our DFT code, r²SCAN single point with band energies (10 atoms, 81 k-points, bands at 4 k-points): 8 s on 4 vCPUs (AMD EPYC).", "Our DFT code, r²SCAN DFPT Γ-point phonons, permittivity and Born charges with their ground state (10 atoms, 49 k-points, further k-points of its own for the field's response): 24 s on 16 vCPUs (AMD EPYC).", "pydefect, finite-size charge corrections, 20 runs: 2 to 3 s each on 4 vCPUs, summing to 45 s.", "Its runs, timed or not, include those on the perfect crystal, and the semilocal search for the defect's structures."]}}